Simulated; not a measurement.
{"formula": "Zr8C5N3", "space_group": "R-3m", "property": "surface energy and work function", "of": {"face": "(0 0 0 1)", "terminations": ["CN (out of CN3), with 4 Zr at 1.36 Å beneath it as cut", "2 N (out of CN3), with 4 Zr at 1.36 Å beneath it as cut"]}, "method": {"name": "r²SCAN on a slab", "program": "dft", "known_error": "In our r²SCAN tests, work functions were 0.2 eV too low on average and up to 0.7 (37 faces of 16 crystals), and five elements' mean surface energies within 21% of measurement; compounds' are untested."}, "notes": ["The surface stress is rough: in our test on one face of a metal, it went from 0.8 to 1.9 N/m with the mesh and the thickness.", "The cut shares one plane's atoms unevenly between the two sides, and a face that ends in a whole plane can have very different values.", "The cut breaks 31.8 Zr–Zr (3.31 to 3.32 Å), 23.9 Zr–N (2.34 Å) and 8.0 Zr–C (2.33 Å) bonds per nm², for the two new faces together.", "The slab's two sides differ, so its energy and stress are their means, and any pair of numbers is in the order of the terminations.", "The slab is bare and stoichiometric. A learned potential (PET-OMat) chose its cut and starting positions, from which r²SCAN relaxed it, with its middle held. A reconstruction may have been missed, and no other thickness was tried."], "values": {"mean_surface_energy_J_per_m2": 3.18, "work_function_eV": [5.18, 4.77], "mean_tensile_surface_stress_averaged_over_directions_N_per_m": -1.8, "outer_atoms_move_out_from_slab_middle_A": [{"C": -0.28, "N": -0.38}, {"N": -0.36}]}, "structure": {"cell": {"a": 6.599, "c": 16.167}, "sites": [["Zr", "6c", 0, 0, 0.2489], ["Zr", "18h", 0.1663, 0.8337, 0.0837], ["C", "3a", 0, 0, 0], ["C", "3b", 0, 0, 0.5], ["C", "9d", 0.5, 0, 0.5], ["N", "9e", 0.5, 0, 0]], "relaxed_in": "r²SCAN", "starting_structure": "a guess, made by putting other elements into another crystal's structure, and relaxing or resizing it with learned potentials", "slab": {"atoms": 32, "thickness_A": 10.8, "surface_cell": {"a": 6.6, "b": 6.6, "gamma": 120.0}}}, "ground_state": {"method": "r²SCAN", "program": "dft", "energy_above_hull_meV_per_atom": 6, "magnetic_order": "none"}, "notes_on_the_results": {"notes": ["Another cut of this face gives 3.59 J/m², as the mean of its two sides."]}, "run_times": {"this_property": ["The learned potential PET-OMat, first guess at the structure, which DFT may not use (16 atoms): 9 s on 4 vCPUs (AMD EPYC).", "The learned potential PET-OMat, screening and relaxations of candidate slabs, 3 runs (at most 112 atoms): from 35 s (1 face) to 1.7 min (13 faces) on 16 vCPUs (AMD EPYC), summing to 3.0 min.", "r²SCAN relaxation in a fixed cell, 4 runs (36 k-points, cell with vacuum): from 36 s (32 atoms, 5 steps) to 51 s (48 atoms, 4 steps) on 16 vCPUs (AMD EPYC), summing to 2.8 min.", "r²SCAN single point, 7 runs: from 25 s (16 atoms, 1,053 k-points) to 59 s (48 atoms, 81 k-points, cell with vacuum) on 16 vCPUs (AMD EPYC), summing to 5.1 min.", "Together these used 2.9 vCPU-hours.", "These runs were for 4 cuts of its faces together."]}}